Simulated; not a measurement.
{"formula": "Sr2SiSe4", "space_group": "P2_1/m", "property": "dielectric response", "method": {"name": "r²SCAN perturbation theory for the field, and r²SCAN+rVV10 finite displacements for the vibrations, at 0 K", "program": "dft", "known_error": "In our tests against measurements, in r²SCAN, electronic permittivities of main-group and closed-shell compounds were typically 4% too high (65 crystals)."}, "notes": ["The indices and the reflectance, at normal incidence, hold well below the gap and above the vibrations, and the polarisability is by Clausius and Mossotti's relation. A single permittivity is a mean over directions, and the single index and the reflectance follow from the mean electronic permittivity. The principal indices are listed lowest first, and the birefringence is their spread.", "Tensors have x along a and y in the plane of a and b, and a Born tensor is that of the atom at its site's listed position, with a row for each direction of the field. An element's sites are numbered in the structure's order.", "The listed frequencies are harmonic, at Γ and transverse, with each degenerate set given once, and a negative one is imaginary. Stability away from Γ wasn't calculated.", "The remaining notes are on the crystal's structure and ground state.", "The gap in r²SCAN+rVV10 is typically 20 to 30% too narrow, by our tests."], "caution": "Some of these results are doubtful; see the notes after them.", "values": {"static_permittivity": null, "electronic_permittivity": 5.13, "ionic_permittivity": null, "refractive_index": 2.27, "principal_refractive_indices": [2.252, 2.265, 2.279], "birefringence": 0.027, "reflectance_below_the_gap": 0.15, "electronic_polarisability_Å3_per_formula_unit": 26.6, "static_permittivity_tensor": null, "electronic_permittivity_tensor": [[5.08, 0, -0.02], [0, 5.19, 0], [-0.02, 0, 5.12]], "born_charges_e": [{"site": "Sr1", "mean": 2.37, "tensor": [[2.68, 0, -0.26], [0, 2.39, 0], [-0.01, 0, 2.05]]}, {"site": "Sr2", "mean": 2.77, "tensor": [[2.52, 0, 0.15], [0, 2.55, 0], [-0.09, 0, 3.23]]}, {"site": "Si", "mean": 2.41, "tensor": [[2.46, 0, -0.13], [0, 2.12, 0], [-0.13, 0, 2.66]]}, {"site": "Se1", "mean": -2.06, "tensor": [[-2.62, 0, 0.76], [0, -1.53, 0], [0.83, 0, -2.04]]}, {"site": "Se2", "mean": -1.95, "tensor": [[-1.68, 0, -0.44], [0, -1.46, 0], [-0.55, 0, -2.73]]}, {"site": "Se3", "mean": -1.77, "tensor": [[-1.68, 0.02, -0.04], [0.09, -2.03, 0.08], [-0.02, 0, -1.58]]}], "infrared_active_frequencies_cm-1": [-33, 41, 71, 83, 92, 109, 117, 121, 127, 132, 136, 139, 169, 185, 236, 420, 426, 441], "permittivity_that_each_adds": null, "other_optical_frequencies_cm-1": [19, 58, 60, 76, 77, 79, 84, 99, 100, 108, 113, 129, 129, 136, 145, 168, 184, 236, 420, 422, 441], "highest_polar_longitudinal_frequency_cm-1": 459}, "structure": {"cell": {"a": 6.883, "b": 6.933, "c": 8.482, "beta": 108.1}, "sites": [["Sr", "2e", 0.2237, 0.25, 0.0531], ["Sr", "2e", 0.2669, 0.25, 0.5685], ["Si", "2e", 0.7793, 0.25, 0.2009], ["Se", "2e", 0.5873, 0.25, 0.3757], ["Se", "2e", 0.6071, 0.25, 0.9261], ["Se", "4f", 0.003, 0.0035, 0.7389]], "relaxed_in": "r²SCAN+rVV10", "starting_structure": "a calculated one from the Alexandria database"}, "ground_state": {"method": "r²SCAN+rVV10", "program": "dft", "energy_above_hull_meV_per_atom": 0, "magnetic_order": "none"}, "notes_on_the_results": {"notes": ["The static permittivity is too unsure to count as a result. A vibration at Γ is imaginary, at 33i cm⁻¹, so in r²SCAN+rVV10 the crystal would distort, unless zero-point motion or heat holds it. The ions' response holds only at a minimum. Moving the atoms along the vibration at 33i cm⁻¹ would lower the space group to P2_1. From the electrons and the real vibrations alone, the static permittivity would be 7.77 along b, and from 9.70 to 10.5 in the plane of a and c, with a mean of 9.32. That leaves out a polar vibration that came out imaginary or at zero, so a real crystal's value may be far higher for a field along that vibration's dipole.", "The lowest optical vibration's kinetic energy is 67% Se and 32% Sr, and the highest one's 83% Si and 16% Se.", "By site, the lowest vibration's kinetic energy is 31% Se2, 20% Sr2, 19% Se1, 17% Se3 and 12% Sr1.", "The structure's symmetry forbids piezoelectricity."]}, "run_times": {"this_property": ["r²SCAN+rVV10 finite-difference Γ-point phonons with their ground state (14 atoms, 40 k-points): 3.0 min on 16 vCPUs (Intel Xeon).", "r²SCAN DFPT permittivity and Born charges with their ground state (14 atoms, 40 k-points, further k-points of its own for the field's response): 62 s on 16 vCPUs (Intel Xeon).", "Together these used 65 vCPU-minutes."]}}